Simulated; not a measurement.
{"formula": "MgSnP2", "space_group": "I-42d", "property": "point defect", "of": {"defect": "interstitial P"}, "method": {"name": "r²SCAN supercell at one k-point, searched from several starting structures in PBEsol, corrected for its size, and set against HSE06's band edges", "program": "VASP 6.6.1, with our DFT code for the band edges and the permittivity, and pydefect 0.10.1 for the correction", "known_error": "This sort of defect wasn't checked systematically, but donors' levels deeper than 0.1 eV were 0.4 eV from measured ones on average, and anion vacancies' 0.6 eV; formation energies were 0.5 eV off for Schottky and Frenkel pairs, nearly all in halides, and a like calculation of neutral oxygen vacancies was 0.8 eV off."}, "notes": ["Charges from +3 to −3 were calculated, in a supercell of 48 atoms whose images lie 11.0 Å apart. There, at one mean-value k-point, away from Γ, VASP relaxed 24 defect structures with PBEsol, and then, with r²SCAN, the best at each charge that the defect held. A relaxation stops, often at its first step in the second functional, once it is predicted to gain under 4 meV more in the first or 8 meV in the second, and that gain is counted. One that runs out of steps may have up to 50 meV left. The size correction (after Kumagai and Oba) uses a static permittivity of 10.4 to 11.1 by axis.", "The remaining notes are on the crystal's structure and ground state.", "The gap in r²SCAN is typically 20 to 30% too narrow, by our tests."], "caution": "Some of these results are doubtful; see the notes after them.", "values": {"host_band_gap_eV": 2.09, "stable_charges": [3, 1, 0, -1], "further_charges_may_be_stable": true, "transition_levels": [{"charges": "+3/+1", "above_valence_band_eV": 0.17, "below_conduction_band_eV": 1.92}, {"charges": "+1/0", "above_valence_band_eV": 0.74, "below_conduction_band_eV": 1.35}, {"charges": "0/-1", "above_valence_band_eV": 1.34, "below_conduction_band_eV": 0.75}], "formation_energy_with_fermi_level_at_valence_band_top_eV": {"+3": 1.29, "+2": 1.51, "+1": 1.63, "0": 2.38, "-1": 3.72}, "formation_energy_with_fermi_level_in_mid_gap_eV": 2.38, "growth_for_these_energies": {"favours_the_defect": "most", "chemical_potentials_from_elements_at_0_K_eV": {"P": -0.17}, "in_equilibrium_with": ["elemental Sn", "solid MgP₄ from the Materials Project"]}, "opposite_growth": {"chemical_potentials_from_elements_at_0_K_eV": {"P": -0.22}, "in_equilibrium_with": ["elemental Sn", "solid Mg₃P₂ from the Materials Project"], "adds_to_formation_energy_eV": 0.05}, "unpaired_electrons": {"+3": 0, "+1": 0, "0": 1, "-1": 0}, "capture_of_a_carrier": {"charge_before": -1, "captures": "hole", "zero_phonon_line_eV": 1.34, "relaxation_energy_eV": 0.26, "mean_phonon_energy_meV": 39, "huang_rhys_factor": 6.6, "classical_barrier_to_nonradiative_capture_eV": 1.14, "emission_peak_if_radiative_eV": 1.09, "emission_width_at_300_K_eV": 0.3}}, "structure": {"cell": {"a": 5.901, "c": 11.496}, "sites": [["Mg", "4a", 0, 0, 0], ["Sn", "4b", 0, 0, 0.5], ["P", "8d", 0.2537, 0.25, 0.125]], "relaxed_in": "r²SCAN", "starting_structure": "a calculated one from the Materials Project"}, "ground_state": {"method": "r²SCAN", "program": "our DFT code", "energy_above_hull_meV_per_atom": 0, "magnetic_order": "none"}, "notes_on_the_results": {"notes": ["Aligned by the mean electrostatic potential, HSE06's valence-band top lies 0.27 eV below r²SCAN's, and its conduction-band bottom 0.06 eV above r²SCAN's, whose gap is 1.76 eV with the supercell's settings. These values leave out spin–orbit coupling, which hardly changes the ground state's gap. Unless it is said below, a deep level stays put while those edges move, so its depth changes by that edge's shift.", "The level (+3/+1) takes more than one electron at once, but there the charge +2 lies 0.05 eV higher, so near that a negative U isn't shown.", "At a charge of −1, it has 1 P at 2.18 Å, 1 Sn at 2.42 Å and 2 Mg at 2.55 to 2.61 Å, and one P atom has moved 1.2 Å away from it. At a charge of 0, with one unpaired electron and 74% of the atoms' spin on two P, it has 1 P at 2.10 Å and 1 Sn at 2.47 Å, and one P atom has moved 1.1 Å away from it. At a charge of +1, it has 2 P at 2.18 to 2.24 Å and 1 Mg at 2.40 Å, and one Mg atom has moved 1.1 Å away from it. At a charge of +3, it has 2 P at 2.21 to 2.25 Å, 1 Sn at 2.59 Å and 1 Mg at 2.60 Å, and one P atom has moved 1.4 Å away from it.", "From its element at 0 K, whatever else that would form, it costs 0.17 eV less.", "At a charge of −1 the defect can capture a hole from the valence-band top, which frees 1.34 eV. The atoms then move, by 1.7 amu^½ Å in mass-weighted distance, and give 0.26 eV to phonons, so the emission peaks at 1.09 eV. Of that relaxation, 0.05 eV is the correction for the cell's size, mostly for the ions' polarisation beyond it. The motion and its forces are only those within the cell. By the forces that set off that motion, the phonons' mean energy is 39 meV, and so the Huang–Rhys factor is 6.6. That makes the band 0.24 eV wide at half its height in the cold, and 0.30 eV at 300 K. The two states' parabolas cross 1.1 eV up, which is the classical barrier to capture without light. Any error in HSE06's gap passes into these energies. Stiff modes rule the phonons' mean energy, so the Huang–Rhys factor is a lower bound. In our tests in GaN, this method's emission peaks were 0.15 to 0.9 eV too low.", "That near the valence-band top, and at so high a charge, (+3/+1) may not lie in the gap at all, given the error of the correction for the cell's size. The search stops at a charge of +3, though the defect has more electrons to lose. So a level may be missing, and the formation energy too high where the Fermi level is low.", "With the Fermi level at the valence-band top, the formation energy is 7.18 eV at a charge of −2 and 9.94 eV at −3. By these runs those charges are never stable, and in a larger cell the defect may not keep them.", "The size correction reaches 1.7 eV, so the energy at a charge of +3 is less sure. The level (+3/+1) lies inside r²SCAN's own valence band, and would leave the gap if it moved with that edge to HSE06's. Each charge's spin was chosen at a k-point that splits degenerate levels, and in PBEsol unless another came close there, so a higher one may be the true one. Only its likeliest places were calculated, so a lower one may have been missed. Only the nearest neighbours are listed, so longer bonds may be left out."]}, "run_times": {"this_property": ["Our DFT code, r²SCAN single point (8 atoms, 75 k-points): 9 s on 4 vCPUs (Intel Xeon Platinum 8488C).", "Our DFT code, HSE06 single point with band energies (8 atoms, 75 k-points, bands at 3 k-points): 26 s on 16 vCPUs (AMD EPYC).", "Our DFT code, r²SCAN single point with band energies (8 atoms, 5×5×5 k-mesh, bands at 4 k-points): 4 s on 4 vCPUs (AMD EPYC 9R45).", "Our DFT code, r²SCAN DFPT Γ-point phonons, permittivity and Born charges with their ground state (8 atoms, 75 k-points, 7×7×7 k-mesh for the density and further k-points of its own for the field's response): 73 s on 4 vCPUs (Intel Xeon 6975P-C).", "pydefect, finite-size charge corrections, 34 runs: 2 to 3 s each on 4 vCPUs (Intel Xeon), summing to 70 s.", "Its runs, timed or not, include those on the perfect crystal, and any on an element, but not those behind its hull of competing phases."]}}